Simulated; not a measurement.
{"title": "First ligand exchange, on β-Si₃N₄(0001) with 6.0 NH₂ and 6.0 NH per nm²: Mn(iPr-amd)₂ binds at N–H and loses iPr-amd as HiPr-amd", "sort": "first ligand exchange", "process": "Steps of this sort occur in a precursor's half-cycle of atomic layer deposition. These molecules and this surface are one of many combinations that were calculated for comparison, and need not be a working process.", "equation": "N–H* + Mn(iPr-amd)₂ → N–Mn(iPr-amd)* + HiPr-amd", "notation": "A star marks what is bound to the surface. iPr-amd is N,N'-diisopropylacetamidinato.", "surface": "β-Si₃N₄(0001) with 6.0 NH₂ and 6.0 NH per nm²", "molecules": ["Mn(iPr-amd)₂, bis(N,N'-diisopropylacetamidinato)manganese", "HiPr-amd, N,N'-diisopropylacetamidine"], "series": [{"series": "on several surfaces: Mn(iPr-amd)₂ binds at X–H and loses iPr-amd as HiPr-amd", "what_changes": "the surface", "here": "β-Si₃N₄(0001) with 6.0 NH₂ and 6.0 NH per nm²"}, {"series": "on β-Si₃N₄(0001) with 6.0 NH₂ and 6.0 NH per nm²: M(iPr-amd)₂ binds at N–H and loses iPr-amd as HiPr-amd", "what_changes": "the central atom M", "here": "Mn"}, {"series": "on β-Si₃N₄(0001) with 6.0 NH₂ and 6.0 NH per nm²: MnL₂ binds at N–H and loses L as HL", "what_changes": "the ligand L", "here": "iPr-amd"}], "method": {"slab": "The slab was cut from the bulk crystal, with five atomic planes. Its lowest layers are held at the bulk's places, and their cut bonds are capped with H. Its top was annealed with the learned potential PET-MAD-S 1.6, and r²SCAN+rVV10 then chose among several forms. The cell has r²SCAN+rVV10's own lattice constants. The crystal's own narrow channels run straight through the slab, to its held back. For this record DFT relaxed all but the 60 held atoms of the slab's 159 (Si₄₅N₆₉H₄₅), in a periodic cell of 13.16 by 13.16 Å at 120° (1.50 nm²) that is 30 Å high.", "dft": "Plane-wave PAW DFT in our DFT code, with a cutoff of 510 eV (around which the plane waves fade out), the Γ point alone, Gaussian smearing of 0.01 eV and a dipole correction. Each gas is one molecule in a box, at the same cutoff. Structures were converged on r²SCAN+rVV10's own forces, to 0.03 eV/Å unless a doubt says otherwise, by our optimiser, in which a learned potential only chooses the next point. Each energy is then a single point with a search for lower electronic states, magnetic ones included. The values in HSE06-D3(BJ), rev-vdW-DF2, RPBE and ωB97M-V are such single points on r²SCAN+rVV10's structures, and not those methods' own minima or saddles. RPBE has no dispersion term, so can put a state that dispersion binds, as it does a large adsorbed molecule, far too high.", "search": "Paths were searched with the potential PET-MAD (PET-MAD-S 1.6, learned from r²SCAN without spin), with D3(BJ) added. From 18 choices of reacting atoms it relaxed 224 poses with the bonds half made, tried to climb from 32 of them to saddles, and drove the bonds from 20 other starts, and found 37 paths, repeats included. The choices were of these sorts: at an NH₂ bonded to one Si, with that group's own hydrogen; at an NH bonded to two Si, with that group's own hydrogen; at an NH₂ bonded to one Si, with the proton of a neighbour, an NH bonded to two Si; at an NH bonded to two Si, with the proton of a neighbour, an NH₂ bonded to one Si; at an NH bonded to two Si, with that group's own hydrogen, from a start that also touches an NH₂ bonded to one Si; at an NH₂ bonded to one Si, with that group's own hydrogen, from a start that also touches an NH bonded to two Si; at an NH₂ bonded to one Si, with that group's own hydrogen, from a start that also touches an NH₂ bonded to one Si. A second learned potential made 192 further searches for saddles and relaxed 200 poses of the adsorbed gas. The path that is given began as the second potential's proposal. 6 of the lowest paths were then tried in DFT. The record gives one that runs downhill from the gas if there is one, and otherwise the lowest, preferring those without side reactions. Each saddle has a negative curvature in DFT, and was followed down on both sides. A lower path, or another reaction altogether, may exist. Any barrier between the gas and the path's start wasn't searched for in DFT.", "zero_point_terms": "They are harmonic, from the vibrations of 14 atoms at and around the reacting bonds, with all the others held. Each is for r²SCAN+rVV10's own states, and needn't suit a method whose value is between others. None is given for a value whose free molecule isn't wholly among those atoms.", "warnings": "The optimiser's points go through the program's interface for dynamics, which can warn of a trajectory's energy whenever the search jumps to an unrelated structure. A real change of electronic state at a given structure shows against its single point, and is then listed as a doubt."}, "known_errors": ["This sort of step missed our check against measurements. Against 4 measured apparent activation energies, of silanes with silica's OH and of water with Al–CH₃, with zero-point terms added, r²SCAN+rVV10 was off by 0.27 eV on average (31% of their mean size), and too low in 2. On the same structures the error was 0.26 eV (30%) in HSE06-D3(BJ), 0.28 eV (33%) in rev-vdW-DF2, 0.48 eV (56%) in RPBE. Of 5 differences over 0.3 eV between those cases, r²SCAN+rVV10 had the right sign in 3, and was off by 0.45 eV (55%) on average. One reference was measured in supercritical CO₂, and one is our slope through two measured rates. No barrier of a metal precursor, or on a nitride, was checked. As a rough test of energies, one molecule's ligand exchanges in r²SCAN+rVV10 released this share of a whole cycle's measured heat, which includes the film's condensation: 72% for Al₂O₃.", "In 97 random steps of this kind, searched with one potential, a second search with twice the tries found a path more than 0.1 eV lower, or one with no barrier, in 16, where barriers averaged 0.9 eV. Three slower ones hadn't ended, and neither search can find a mechanism that wasn't among its routes.", "On our structures, mostly of non-metals, VASP's single points repeated 133 of r²SCAN+rVV10's barriers to 0.008 eV on average (1% of their mean size), and 159 reaction energies to 0.012 eV (1%). A finer k-mesh moved such values by under 0.01 eV on average (under 1%), and by 0.17 eV at most.", "Energies are electronic ones, extrapolated to no smearing, with no zero-point, thermal or entropy terms and no spin–orbit coupling. They hold for this slab and coverage, and the slab's size wasn't varied for this case."], "doubts": ["Some of these results are doubtful; see the notes after them."], "reacting_bonds": {"site_and_mechanism": "at an NH₂ bonded to one Si, with that group's own hydrogen", "bonds_to_form": ["H137–N164", "Mn160–N134"], "bonds_to_break": ["N134–H137"], "bonds_free_to_break_or_stay": ["Mn160–N164", "Mn160–N167"]}, "outcome": "One saddle was found on the path. The path's largest rise is from the adsorbed complex to the products apart.", "values": [{"quantity": "barrier", "definition": "The energy of the saddle less that of the adsorbed complex. The path itself starts 0.13 eV above the latter, and no barrier between those two was calculated.", "eV": {"r²SCAN+rVV10": 0.44, "HSE06-D3(BJ)": 0.51, "rev-vdW-DF2": 0.47, "RPBE": 0.99, "ωB97M-V": 0.53}, "agreement": "The slab's 4 methods with dispersion span 0.09 eV, or 20% of r²SCAN+rVV10's value.", "zero_point_term_to_add_eV": {"r²SCAN+rVV10": -0.13}}, {"quantity": "saddle's energy from the gas", "definition": "The energy of the saddle less that of the reactants apart. It's negative where the saddle lies below the gas's level.", "eV": {"r²SCAN+rVV10": -0.59, "HSE06-D3(BJ)": -0.65, "rev-vdW-DF2": -0.23, "RPBE": 2.5, "ωB97M-V": -0.75}, "agreement": "The slab's 4 methods with dispersion agree on the sign, and span 0.52 eV, or 88% of r²SCAN+rVV10's value. RPBE, without dispersion, has the opposite sign to r²SCAN+rVV10."}, {"quantity": "reverse barrier", "definition": "The energy of the saddle less that of the path's end.", "eV": {"r²SCAN+rVV10": 0.15, "HSE06-D3(BJ)": 0.18, "rev-vdW-DF2": 0.18, "RPBE": 0.34, "ωB97M-V": 0.24}, "agreement": "The slab's 4 methods with dispersion span 0.09 eV, or 60% of r²SCAN+rVV10's value.", "zero_point_term_to_add_eV": {"r²SCAN+rVV10": -0.13}}, {"quantity": "largest rise", "definition": "Each method's own largest rise from one state to a later one, between the reactants and the products, among the states that it calculated. In r²SCAN+rVV10 it's from the adsorbed complex to the products apart.", "eV": {"r²SCAN+rVV10": 1.26, "HSE06-D3(BJ)": 1.27, "rev-vdW-DF2": 1.05, "RPBE": 2.5, "ωB97M-V": 1.39}, "agreement": "The slab's 4 methods with dispersion span 0.34 eV, or 27% of r²SCAN+rVV10's value."}, {"quantity": "adsorption energy", "definition": "The energy of the adsorbed complex less that of the reactants apart. It's negative where the gas binds, before it reacts. Only places near the reacting sites were searched.", "eV": {"r²SCAN+rVV10": -1.04, "HSE06-D3(BJ)": -1.16, "rev-vdW-DF2": -0.7, "RPBE": 1.51, "ωB97M-V": -1.28}, "agreement": "The slab's 4 methods with dispersion agree on the sign, and span 0.58 eV, or 56% of r²SCAN+rVV10's value. RPBE, without dispersion, has the opposite sign to r²SCAN+rVV10."}, {"quantity": "reaction energy", "definition": "The energy of the products apart less that of the reactants apart. It's negative where the step releases energy. The surface after was relaxed from this path's end, and may not be in its lowest form.", "eV": {"r²SCAN+rVV10": 0.22, "HSE06-D3(BJ)": 0.11, "rev-vdW-DF2": 0.35, "RPBE": 0.94, "ωB97M-V": 0.11}, "agreement": "The slab's 4 methods with dispersion agree on the sign, and span 0.24 eV, or 109% of r²SCAN+rVV10's value. RPBE, without dispersion, has the same sign as r²SCAN+rVV10."}, {"quantity": "reaction energy to the lowest product found", "definition": "The same equation's energy, to the lowest product of a separate search over sites and conformers, which a learned potential proposed and DFT relaxed. No path to that product was calculated. This case's series take this value. Its route or site, before it relaxed: at an NH bonded to two Si, with that group's own hydrogen, from a start that also touches an NH₂ bonded to one Si. In it N101 is bonded to Si65, Si89 and Mn160; N134 is bonded to H137, H140, Si86 and Mn160; Mn160 is bonded to N101, N191, N134 and N194. It's the lower of the two in r²SCAN+rVV10, but in RPBE the product of the plain reaction energy lies lower.", "eV": {"r²SCAN+rVV10": -0.08, "HSE06-D3(BJ)": -0.27, "rev-vdW-DF2": 0.15, "RPBE": 1.16, "ωB97M-V": -0.21}, "agreement": "The slab's 4 methods with dispersion disagree on the sign, and span 0.42 eV. RPBE, without dispersion, has the opposite sign to r²SCAN+rVV10."}, {"quantity": "reaction energy before anything leaves", "definition": "The energy of the path's end less that of the reactants apart.", "eV": {"r²SCAN+rVV10": -0.74, "HSE06-D3(BJ)": -0.83, "rev-vdW-DF2": -0.41, "RPBE": 2.16, "ωB97M-V": -0.99}, "agreement": "The slab's 4 methods with dispersion agree on the sign, and span 0.58 eV, or 78% of r²SCAN+rVV10's value. RPBE, without dispersion, has the opposite sign to r²SCAN+rVV10."}, {"quantity": "desorption energy of what leaves", "definition": "The energy of the products apart less that of the path's end. It includes the surface's relaxation afterwards, and no barrier to it was searched for.", "eV": {"r²SCAN+rVV10": 0.96, "HSE06-D3(BJ)": 0.94, "rev-vdW-DF2": 0.76, "RPBE": -1.22, "ωB97M-V": 1.1}, "agreement": "The slab's 4 methods with dispersion agree on the sign, and span 0.34 eV, or 35% of r²SCAN+rVV10's value. RPBE, without dispersion, has the opposite sign to r²SCAN+rVV10."}], "rate_constants": {"about": "log₁₀ of rates in s⁻¹ over one saddle at one site, by harmonic transition-state theory. Each takes its method's energies, and r²SCAN+rVV10's quantum vibrations of the atoms that the zero-point terms cover, with those under 50 cm⁻¹ raised to that. The spread is that of the methods with dispersion. It isn't the whole error, since tunnelling, other paths, anharmonic motion and the other atoms' entropy are left out. None is given where a barrier is too low for the theory, or from a molecule that the method binds by under 3kT. They haven't been checked against measurements, and aren't rates of growth or etching.", "tables": [{"of": "From the adsorbed complex over the saddle. The molecule can desorb instead, so this doesn't rank gases by how readily they react. The products lie above this saddle, so the whole step can be far slower.", "rates": [{"celsius": 100, "log10_per_second": {"r²SCAN+rVV10": 8.3, "HSE06-D3(BJ)": 7.4, "rev-vdW-DF2": 7.9, "RPBE": null, "ωB97M-V": 7.1}, "spread_in_decades": 1.2}, {"celsius": 200, "log10_per_second": {"r²SCAN+rVV10": 9.2, "HSE06-D3(BJ)": 8.5, "rev-vdW-DF2": 8.9, "RPBE": null, "ωB97M-V": 8.3}, "spread_in_decades": 0.9}, {"celsius": 300, "log10_per_second": {"r²SCAN+rVV10": 9.9, "HSE06-D3(BJ)": 9.3, "rev-vdW-DF2": 9.6, "RPBE": null, "ωB97M-V": 9.1}, "spread_in_decades": 0.8}, {"celsius": 400, "log10_per_second": {"r²SCAN+rVV10": 10.3, "HSE06-D3(BJ)": 9.8, "rev-vdW-DF2": 10.1, "RPBE": null, "ωB97M-V": 9.6}, "spread_in_decades": 0.7}]}, {"of": "Backwards from the path's end over the saddle. The molecule can desorb instead, so this doesn't rank gases by how readily they react.", "rates": [{"celsius": 100, "log10_per_second": {"r²SCAN+rVV10": null, "HSE06-D3(BJ)": null, "rev-vdW-DF2": null, "RPBE": null, "ωB97M-V": 11.3}}, {"celsius": 200, "log10_per_second": {"r²SCAN+rVV10": null, "HSE06-D3(BJ)": null, "rev-vdW-DF2": null, "RPBE": null, "ωB97M-V": 11.7}}, {"celsius": 300, "log10_per_second": {"r²SCAN+rVV10": null, "HSE06-D3(BJ)": null, "rev-vdW-DF2": null, "RPBE": null, "ωB97M-V": 12.0}}, {"celsius": 400, "log10_per_second": {"r²SCAN+rVV10": null, "HSE06-D3(BJ)": null, "rev-vdW-DF2": null, "RPBE": null, "ωB97M-V": 12.2}}]}]}, "states": {"about": "All of these are r²SCAN+rVV10's, unless a key names another method. An atom's number is its place in the cell, and a bonded neighbour is any atom within about 1.3 times the sum of the covalent radii, which at a saddle can be a mere contact. Energies count from the surface before the step, with any arriving gas far away. An imaginary wavenumber is from DFT's curvature along a direction that the optimiser's model gave, so its size is a lower limit. Stiff vibrations are the harmonic ones above 1300 cm⁻¹, of the atoms around the reacting bonds alone. Atoms' moments are Hirshfeld's. A slab's gap and edges are those of the whole thin slab at its k-points, surface states and underside included, so they aren't the material's own. Where a molecule has no bound empty level, its LUMO is a state of its box. The dipole is the whole cell's, and is positive where its positive end is on top.", "in_order": [{"state": "the surface before the step", "is": "a minimum", "lengths_Å": {"N134–H137": 1.01}, "stiff_vibrations_per_cm": [1536, 3524, 3626], "bonded_neighbours_Å": {"N134": "H140 1.01, H137 1.01, Si86 1.73", "H137": "N134 1.01"}, "bader_charges_e": {"N134": -1.57, "H137": 0.36}, "gap_eV": {"r²SCAN+rVV10": 3.73, "HSE06-D3(BJ)": 4.21}, "band_edges_from_the_vacuum_eV": {"r²SCAN+rVV10": {"highest_filled": -4.25, "lowest_empty": -0.52}, "HSE06-D3(BJ)": {"highest_filled": -4.84, "lowest_empty": -0.63}}, "dipole_e_Å": 0.76}, {"state": "the arriving gas", "is": "a molecule of MnC₁₆H₃₄N₄", "lengths_Å": {"Mn160–N164": 2.09, "Mn160–N167": 2.09}, "stiff_vibrations_per_cm": [1321, 1334, 1466, 1492, 2944, 2964], "bonded_neighbours_Å": {"Mn160": "N191 2.09, N167 2.09, N164 2.09, N194 2.09", "N164": "C165 1.33, C162 1.45, Mn160 2.09", "N167": "C165 1.33, C168 1.45, Mn160 2.09"}, "bader_charges_e": {"Mn160": 1.39, "N164": -1.33, "N167": -1.34}, "moments_muB": {"molecule": 5.0, "Mn160": 4.55}, "homo_lumo_gap_eV": {"r²SCAN+rVV10": 3.2, "HSE06-D3(BJ)": 4.22}}, {"state": "the adsorbed complex", "is": "a minimum off the path, the lowest that was found with the gas whole, which may lie at another site", "energy_eV": -1.04, "lengths_Å": {"Mn160–N164": 2.14, "Mn160–N167": 2.28, "Mn160–N134": 2.28, "Mn160–H137": 2.52}, "bonded_neighbours_Å": {"N134": "H137 1.02, H140 1.02, Si86 1.77, Mn160 2.28", "H137": "N134 1.02", "Mn160": "N191 2.13, N164 2.14, N134 2.28, N167 2.28, N194 2.31", "N164": "C165 1.33, C162 1.45, Mn160 2.14", "N167": "C165 1.33, C168 1.46, Mn160 2.28"}, "bader_charges_e": {"N134": -1.57, "H137": 0.38, "Mn160": 1.43, "N164": -1.32, "N167": -1.3, "sum over the atoms from the gas": -0.07}, "moments_muB": {"cell": 5.0, "Mn160": 4.58}, "gap_eV": {"r²SCAN+rVV10": 2.69, "HSE06-D3(BJ)": 3.7}, "dipole_e_Å": 0.38}, {"state": "the path's start", "is": "a minimum", "energy_eV": -0.91, "lengths_Å": {"H137–N164": 1.95, "Mn160–N134": 2.47, "N134–H137": 1.03, "Mn160–N164": 3.13, "Mn160–N167": 2.1}, "other_bonds_since_the_reactants": "N152–Mn160 formed"}, {"state": "the saddle", "is": "a saddle", "energy_eV": -0.59, "lengths_Å": {"H137–N164": 1.27, "Mn160–N134": 2.3, "N134–H137": 1.34, "Mn160–N164": 3.11, "Mn160–N167": 2.13}, "angles_deg": {"N134–H137–N164": 173, "Mn160–N164–H137": 50, "H137–N134–Mn160": 81, "N164–Mn160–N134": 55, "N167–Mn160–N134": 99}, "imaginary_wavenumber_per_cm": 1083, "bonded_neighbours_Å": {"N134": "H140 1.02, H137 1.34, Si86 1.72, Mn160 2.30", "H137": "N164 1.27, N134 1.34", "Mn160": "N194 2.10, N167 2.13, N134 2.30, N152 2.31", "N164": "H137 1.27, C165 1.33, C162 1.46", "N167": "C165 1.33, C168 1.47, Mn160 2.13"}, "bader_charges_e": {"N134": -1.75, "H137": 0.52, "Mn160": 1.42, "N164": -1.28, "N167": -1.3}, "moments_muB": {"cell": 5.0, "Mn160": 4.56}, "gap_eV": {"r²SCAN+rVV10": 3.0, "HSE06-D3(BJ)": 3.64}, "dipole_e_Å": 0.59, "other_bonds_since_the_reactants": "N152–Mn160 formed, and Mn160–N191 parted"}, {"state": "the path's end", "is": "a minimum", "energy_eV": -0.74, "lengths_Å": {"H137–N164": 1.05, "Mn160–N134": 2.16, "N134–H137": 1.85, "Mn160–N164": 3.2, "Mn160–N167": 2.19}, "bonded_neighbours_Å": {"N134": "H140 1.02, Si86 1.70, Mn160 2.16", "H137": "N164 1.05", "Mn160": "N194 2.10, N134 2.16, N167 2.19, N152 2.33", "N164": "H137 1.05, C165 1.34, C162 1.46", "N167": "C165 1.31, C168 1.47, Mn160 2.19"}, "bader_charges_e": {"N134": -1.8, "H137": 0.49, "Mn160": 1.41, "N164": -1.29, "N167": -1.29}, "moments_muB": {"cell": 5.0, "Mn160": 4.55}, "gap_eV": {"r²SCAN+rVV10": 2.9, "HSE06-D3(BJ)": 3.52}, "dipole_e_Å": 0.77, "other_bonds_since_the_reactants": "N152–Mn160 formed, and Mn160–N191 parted"}, {"state": "the surface after the step", "is": "a minimum", "lengths_Å": {"Mn160–N134": 2.04}, "stiff_vibrations_per_cm": [3556], "bonded_neighbours_Å": {"N134": "H140 1.01, Si86 1.69, Mn160 2.04", "Mn160": "N134 2.04, N191 2.12, N194 2.16, N152 2.39"}, "bader_charges_e": {"N134": -1.81, "Mn160": 1.38}, "moments_muB": {"cell": 5.0, "Mn160": 4.53}, "gap_eV": {"r²SCAN+rVV10": 3.13, "HSE06-D3(BJ)": 3.97}, "band_edges_from_the_vacuum_eV": {"r²SCAN+rVV10": {"highest_filled": -3.82, "lowest_empty": -0.69}, "HSE06-D3(BJ)": {"highest_filled": -4.72, "lowest_empty": -0.74}}, "dipole_e_Å": 0.68, "other_bonds_since_the_reactants": "N152–Mn160 formed"}, {"state": "the leaving gas", "is": "a molecule of C₈H₁₈N₂", "lengths_Å": {"H137–N164": 1.01}, "stiff_vibrations_per_cm": [1349, 1367, 1512, 1670, 2943, 3055, 3606], "bonded_neighbours_Å": {"H137": "N164 1.01", "N164": "H137 1.01, C165 1.37, C162 1.46", "N167": "C165 1.28, C168 1.45"}, "bader_charges_e": {"H137": 0.38, "N164": -1.21, "N167": -1.26}, "homo_lumo_gap_eV": {"r²SCAN+rVV10": 4.92, "HSE06-D3(BJ)": 5.2}}]}, "structures": {"about": "Positions in Å of the reacting groups and the atoms that hold them, with the vacuum along +z. The slab is periodic in its plane, so two bonded atoms may be printed a cell apart. The minima and saddles are r²SCAN+rVV10's.", "the path's start": "Si86 1.53 9.83 13.02; N134 1.75 9.22 14.62; H137 2.61 9.30 15.18; H140 1.36 8.30 14.79; N152 0.24 12.55 14.51; Mn160 0.93 10.98 16.14; C161 4.51 8.13 18.62; C162 4.65 8.59 17.17; C163 4.51 7.39 16.25; N164 3.65 9.58 16.81; C165 3.71 10.80 17.30; C166 4.92 11.30 18.06; N167 2.69 11.66 17.05; C168 2.66 12.91 17.81; C169 1.91 13.98 17.03; C170 2.01 12.70 19.17; H171 4.59 8.96 19.32; H172 3.52 7.67 18.76; H173 5.27 7.38 18.87; H174 5.68 8.98 17.03; H175 4.57 7.68 15.20; H176 3.54 6.90 16.41; H177 5.30 6.66 16.44; H178 4.67 11.61 19.08; H179 5.33 12.18 17.56; H180 5.70 10.55 18.13; H181 3.68 13.30 17.96; H182 1.94 14.94 17.55; H183 0.86 13.69 16.93; H184 2.34 14.11 16.04; H185 1.96 13.62 19.75; H186 2.55 11.95 19.76; H187 0.99 12.32 19.03; C188 -2.04 13.95 16.69; C189 -2.15 12.72 17.58; C190 -2.00 13.14 19.04; N191 -1.15 11.74 17.19; C192 -1.27 10.49 17.60; C193 -2.44 9.97 18.41; N194 -0.30 9.65 17.21; C195 -0.07 8.43 17.98; C196 0.69 7.41 17.16; C197 0.70 8.76 19.26; H198 -2.15 13.70 15.64; H199 -2.83 14.67 16.95; H200 -1.09 14.47 16.83; H201 -3.16 12.32 17.43; H202 -2.07 12.29 19.72; H203 -1.02 13.61 19.19; H204 -2.77 13.87 19.32; H205 -3.26 10.68 18.45; H206 -2.80 9.04 17.99; H207 -2.14 9.76 19.44; H208 -1.03 7.98 18.26; H209 0.84 6.49 17.73; H210 0.16 7.17 16.24; H211 1.67 7.82 16.90; H212 0.15 9.48 19.88; H213 1.66 9.21 18.99; H214 0.89 7.87 19.86", "the saddle": "Si86 1.54 9.82 13.08; N134 1.83 9.28 14.68; H137 2.80 9.42 15.61; H140 1.44 8.36 14.85; N152 0.20 12.54 14.48; Mn160 0.85 10.91 15.98; C161 4.31 8.05 18.41; C162 4.53 8.54 16.97; C163 4.37 7.36 16.02; N164 3.59 9.59 16.59; C165 3.60 10.77 17.19; C166 4.79 11.20 18.02; N167 2.58 11.61 17.00; C168 2.55 12.85 17.78; C169 1.82 13.94 17.02; C170 1.87 12.59 19.13; H171 4.37 8.86 19.13; H172 3.32 7.60 18.50; H173 5.06 7.30 18.67; H174 5.56 8.89 16.87; H175 4.50 7.66 14.98; H176 3.38 6.91 16.13; H177 5.11 6.60 16.25; H178 4.52 11.45 19.04; H179 5.23 12.10 17.57; H180 5.56 10.44 18.05; H181 3.57 13.22 17.96; H182 1.87 14.89 17.56; H183 0.77 13.66 16.91; H184 2.27 14.09 16.03; H185 1.81 13.51 19.72; H186 2.41 11.84 19.71; H187 0.86 12.23 18.95; C188 -2.13 14.00 16.69; C189 -2.23 12.77 17.58; C190 -2.07 13.19 19.04; N191 -1.23 11.79 17.19; C192 -1.34 10.54 17.58; C193 -2.51 10.02 18.40; N194 -0.38 9.69 17.18; C195 -0.18 8.47 17.94; C196 0.56 7.43 17.12; C197 0.59 8.76 19.23; H198 -2.22 13.73 15.64; H199 -2.92 14.71 16.94; H200 -1.17 14.51 16.84; H201 -3.25 12.37 17.44; H202 -2.13 12.33 19.72; H203 -1.09 13.65 19.18; H204 -2.83 13.91 19.33; H205 -3.32 10.74 18.47; H206 -2.90 9.10 17.96; H207 -2.20 9.78 19.42; H208 -1.15 8.03 18.22; H209 0.66 6.49 17.68; H210 0.03 7.22 16.19; H211 1.56 7.79 16.88; H212 0.06 9.48 19.86; H213 1.56 9.20 18.97; H214 0.77 7.86 19.82", "the path's end": "Si86 1.54 9.80 13.07; N134 1.89 9.27 14.65; H137 3.17 9.37 15.98; H140 1.54 8.33 14.82; N152 0.23 12.51 14.50; Mn160 1.02 10.81 15.90; C161 4.39 8.02 18.63; C162 4.70 8.47 17.21; C163 4.53 7.31 16.25; N164 3.84 9.56 16.76; C165 3.73 10.76 17.36; C166 4.86 11.19 18.26; N167 2.71 11.54 17.09; C168 2.60 12.80 17.84; C169 1.90 13.86 17.01; C170 1.83 12.56 19.14; H171 4.44 8.83 19.36; H172 3.38 7.59 18.67; H173 5.09 7.24 18.94; H174 5.75 8.80 17.16; H175 4.70 7.61 15.22; H176 3.52 6.90 16.32; H177 5.23 6.52 16.49; H178 4.51 11.45 19.26; H179 5.33 12.09 17.84; H180 5.63 10.43 18.35; H181 3.60 13.19 18.08; H182 1.92 14.82 17.53; H183 0.85 13.57 16.87; H184 2.38 13.98 16.04; H185 1.73 13.48 19.71; H186 2.33 11.82 19.77; H187 0.84 12.18 18.89; C188 -2.11 14.06 16.74; C189 -2.23 12.80 17.59; C190 -2.14 13.19 19.07; N191 -1.19 11.86 17.22; C192 -1.29 10.60 17.55; C193 -2.49 10.03 18.29; N194 -0.30 9.77 17.17; C195 -0.12 8.54 17.92; C196 0.64 7.50 17.12; C197 0.60 8.82 19.24; H198 -2.16 13.82 15.68; H199 -2.91 14.76 16.98; H200 -1.15 14.56 16.93; H201 -3.24 12.40 17.40; H202 -2.24 12.31 19.72; H203 -1.17 13.64 19.27; H204 -2.92 13.90 19.34; H205 -3.32 10.73 18.33; H206 -2.83 9.11 17.81; H207 -2.24 9.77 19.32; H208 -1.10 8.09 18.16; H209 0.73 6.57 17.69; H210 0.15 7.29 16.18; H211 1.65 7.86 16.90; H212 0.05 9.54 19.85; H213 1.58 9.25 19.03; H214 0.74 7.91 19.83"}, "notes_on_the_results": {"doubts": ["The path starts where Mn160–N164 parted already. No path up to there was converged, so a higher saddle may come first."]}, "run_times": ["search for the step's paths with the learned potential PET-MAD and D3(BJ) (214 atoms): 11,010 s on 16 vCPUs (AMD EPYC).", "first guesses at the step's saddles with the learned potential PET-MAD and D3(BJ) (214 atoms): 1,167 s on 16 vCPUs (AMD EPYC).", "searches for saddles and their ends with a learned potential, and not DFT, 3 runs (214 atoms): 46 to 393 s each on one shared H100.", "turning groups about their bonds, with no energies: 8 s on 4 vCPUs (AMD EPYC).", "relaxations with a learned potential, and not DFT, 2 runs (186 to 214 atoms): 62 to 70 s each on one shared H100.", "checks of the proposed structures with the learned potential PET-MAD and D3(BJ), 2 runs (214 atoms): 442 to 639 s each on 8 vCPUs (Intel Xeon).", "r²SCAN+rVV10 relaxation in our DFT code, with the learned potential PET-MAD choosing the steps, 11 runs (159 to 214 atoms): 35 to 848 s each on 16 vCPUs (AMD EPYC, Intel Xeon).", "r²SCAN+rVV10 single point in our DFT code, with a search for lower electronic states, 14 runs (159 to 214 atoms): 53 to 317 s each on 16 vCPUs (AMD EPYC, AMD EPYC 9755, Intel Xeon, Intel Xeon 6975P-C).", "r²SCAN+rVV10 relaxation of a molecule in our DFT code, with the learned potential PET-MAD choosing the steps (55 atoms): 341 s on 16 vCPUs (Intel Xeon).", "r²SCAN+rVV10 single point of a molecule in our DFT code, with a search for lower electronic states (55 atoms): 147 s on 16 vCPUs (AMD EPYC 9755).", "r²SCAN+rVV10 search for saddles and their ends in our DFT code, with the learned potential PET-MAD choosing the steps, 3 runs (214 atoms): 2,303 to 5,659 s each on 16 vCPUs (AMD EPYC, Intel Xeon).", "search for the lowest product with the learned potential PET-MAD and D3(BJ) (214 atoms): 1,578 s on 16 vCPUs (AMD EPYC).", "r²SCAN+rVV10 relaxation of a molecule in our DFT code, with the learned potential PET-MAD choosing the steps, 2 runs (28 atoms): 88 to 110 s each on 8 vCPUs (Intel Xeon).", "r²SCAN+rVV10 single point of a molecule in our DFT code, with a search for lower electronic states, 2 runs (28 atoms): 99 to 111 s each on 8 vCPUs (Intel Xeon).", "rev-vdW-DF2 single point in our DFT code, with a search for lower electronic states, 2 runs (159 to 186 atoms): 37 to 111 s each on 16 vCPUs (AMD EPYC).", "RPBE single point in our DFT code, with a search for lower electronic states, 2 runs (159 to 186 atoms): 23 to 53 s each on 16 vCPUs (AMD EPYC).", "HSE06-D3(BJ) single point in our DFT code, with a search for lower electronic states (186 atoms): 22 s on one H100.", "ωB97M-V single point in our DFT code, with a search for lower electronic states (186 atoms): 45 s on one H100.", "rev-vdW-DF2 single point of a molecule in our DFT code, with a search for lower electronic states (55 atoms): 42 s on 16 vCPUs (AMD EPYC).", "RPBE single point of a molecule in our DFT code, with a search for lower electronic states (55 atoms): 47 s on 16 vCPUs (AMD EPYC).", "HSE06-D3(BJ) single point of a molecule in our DFT code, with a search for lower electronic states, 2 runs (28 to 55 atoms): 12 to 16 s each on one H100.", "ωB97M-V single point of a molecule in our DFT code, with a search for lower electronic states, 2 runs (28 to 55 atoms): 17 to 35 s each on one H100.", "rev-vdW-DF2 single point of a molecule in our DFT code, with a search for lower electronic states (28 atoms): 96 s on 8 vCPUs (Intel Xeon).", "RPBE single point of a molecule in our DFT code, with a search for lower electronic states (28 atoms): 46 s on 8 vCPUs (Intel Xeon).", "HSE06-D3(BJ) single point in our DFT code, with a search for lower electronic states (159 atoms): 14 s on one H200.", "ωB97M-V single point in our DFT code, with a search for lower electronic states (159 atoms): 23 s on one H200.", "rev-vdW-DF2 single points on 4 structures in our DFT code, with a search for lower electronic states (214 atoms): 303 s on 16 vCPUs (AMD EPYC).", "RPBE single points on 4 structures in our DFT code, with a search for lower electronic states (214 atoms): 861 s on 16 vCPUs (Intel Xeon).", "HSE06-D3(BJ) single points on 4 structures in our DFT code, with a search for lower electronic states (214 atoms): 90 s on one H100.", "ωB97M-V single points on 4 structures in our DFT code, with a search for lower electronic states (214 atoms): 188 s on one H100.", "r²SCAN+rVV10 force constants by finite differences in our DFT code, 6 runs (55 to 214 atoms): 209 to 3,135 s each on 16 vCPUs (AMD EPYC, Intel Xeon).", "r²SCAN+rVV10 force constants by finite differences in our DFT code (28 atoms): 943 s on 8 vCPUs (Intel Xeon)."]}